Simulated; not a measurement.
{"formula": "Sr3Fe3Nb0.2Sb0.8Si2O14", "space_group": "P321", "property": "random alloy", "of": {"alloy": "Sr3Fe3Nb1-xSbxSi2O14", "x": 0.8}, "method": {"name": "r²SCAN+U (U = 2.5 eV on Fe) on a special quasirandom cell of 115 atoms, at 0 K and without the entropy of mixing; the gap is HSE06's without spin–orbit coupling, from that cell's highest filled level to its lowest empty one", "program": "The DFT code, and icet 4.0 for the arrangement", "known_error": "In our tests on 44 magnetic insulators of 3d metals, HSE06 missed the measured gap, mostly an edge of absorption, by 0.7 eV on average, and was usually too wide."}, "notes": ["The gap is that of one small arrangement, whose outermost levels may lie on a few atoms, so it can differ in a larger cell.", "In our tests two codes' mixing energies differed by up to 1.3 meV per atom, which here would be 0.19 eV in the interaction parameter.", "r²SCAN+U can choose the wrong magnetic order for an end member, or give one to a crystal that really has none.", "Spin–orbit coupling is left out, which may narrow the gap.", "The cell holds a single Nb atom, so it shows an isolated impurity and no clusters.", "The distances are means over each shared site's 6 nearest atoms."], "values": {"band_gap_eV": 4.06, "mixing_energy_meV_per_atom": -0.1, "interaction_parameter_eV_per_shared_site": -0.016, "formation_energy_eV_per_atom": -2.637, "net_spin_moment_μB_per_atom": 0.22, "mean_sizes_of_spin_moments_in_atomic_spheres_μB": {"Fe": 3.82, "O": 0.11}, "density_g_per_cm3": 4.43, "volume_Å3_per_atom": 13.47, "volume_above_vegards_law_percent": 0.0, "mean_nearest_neighbour_distances_Å": {"Nb–O": 1.99, "Sb–O": 1.98}}, "structure": {"cell": {"a": 8.329, "c": 5.158}, "sites": [["Sr", "3e", 0.4318, 0, 0], ["Fe", "3f", 0.7514, 0, 0.5], [{"Nb": 0.2, "Sb": 0.8}, "1a", 0, 0, 0], ["Si", "2d", "1/3", "2/3", 0.4622], ["O", "2d", "1/3", "2/3", 0.7725], ["O", "6g", 0.0878, 0.2196, 0.7719], ["O", "6g", 0.1677, 0.6929, 0.3308]], "relaxed_in": "r²SCAN+U", "starting_structure": "one between the relaxed Sr3Fe3NbSi2O14 and Sr3Fe3SbSi2O14, both begun in the structure of Sr3Fe3NbSi2O14, which is a calculated one from the Materials Cloud three-dimensional crystals database, as copied in the data set Massive Atomic Diversity"}, "ground_state": {"method": "r²SCAN+U", "program": "dft", "energy_above_hull_meV_per_atom": 0}, "notes_on_the_results": {"notes": ["The cell's spins were started in the ferrimagnetic order that was found for Sr3Fe3SbSi2O14, but any on Nb as they lie in Sr3Fe3NbSi2O14. No other start was tried, so a lower state may exist, and a real alloy's spins may be disordered. The mixing energy is taken from each end member's own lowest state, which for Sr3Fe3NbSi2O14 is ferrimagnetic.", "Of its spins, 5 of the 15 on Fe ended against the net moment, and none had turned over.", "The structure is the supercell's average, in Sr3Fe3NbSi2O14's symmetry, and the atoms lie up to 0.04 Å from its sites. A learned potential took the relaxation's first steps, and DFT finished it.", "The formation energy is relative to fcc Sr (ferromagnetic in r²SCAN, unlike the real metal; the moments lower that metal by about 8 meV per Sr atom), Fe's fitted energy, bcc Nb, rhombohedral Sb, diamond Si and O₂'s fitted energy."]}, "run_times": {"this_property": ["The learned potential PET-OMat, first guess at the structure, which DFT may not use, 2 runs (23 atoms): 10 to 13 s each on 4 vCPUs (AMD EPYC).", "r²SCAN+U single point, 7 runs (23 atoms): from 13 s (36 k-points, light settings) to 32 s (36 k-points, spin-polarised) on 4 vCPUs (AMD EPYC), summing to 2.9 min.", "r²SCAN+U single point, 10 runs (spin-polarised): from 19 s (23 atoms, 175 k-points) to 79 s (46 atoms, 100 k-points) on 16 vCPUs, summing to 6.6 min.", "r²SCAN+U relaxation, 3 runs (spin-polarised, 5 steps): from 11 s (23 atoms, 36 k-points) to 80 s (23 atoms, 200 k-points) on 16 vCPUs (AMD EPYC), summing to 2.3 min.", "r²SCAN+U single point with band energies, 2 runs (23 atoms, 200 k-points, spin-polarised): 80 s (bands at 41 k-points) and 85 s (bands at 90 k-points) on 16 vCPUs (AMD EPYC).", "r²SCAN+U single point, 7 runs (23 atoms): from 15 s (36 k-points, light settings) to 32 s (36 k-points, spin-polarised, light settings) on 4 vCPUs (AMD EPYC), summing to 3.1 min.", "r²SCAN+U single point, 11 runs (spin-polarised): from 11 s (46 atoms, 18 k-points, light settings) to 7.7 min (115 atoms, 36 k-points) on 16 vCPUs (AMD EPYC), summing to 14 min.", "r²SCAN+U relaxation, 2 runs (spin-polarised, 5 steps): 13 s (23 atoms, 36 k-points) and 3.0 min (115 atoms, 9 k-points) on 16 vCPUs (AMD EPYC).", "r²SCAN+U single point with band energies, 4 runs (spin-polarised): from 69 s (23 atoms, 288 k-points, bands at 41 k-points) to 14 min (115 atoms, 36 k-points, bands at 55 k-points) on 16 vCPUs (AMD EPYC), summing to 26 min.", "The learned potential PET-OMat, relaxations of the shaken end members, with the choice of their supercell (115 atoms): 73 s on 4 vCPUs (AMD EPYC).", "icet and the learned potential PET-OMat, search for a special quasirandom structure, and its relaxation to start DFT from (115 atoms): 40 s on 4 vCPUs (AMD EPYC).", "HSE06 single point with band energies (115 atoms, 4 k-points, bands at 2 k-points, spin-polarised): 4.2 min on 32 vCPUs (AMD EPYC).", "Together these used 17 vCPU-hours.", "Its runs, timed or not, include those on its pure end members."]}}